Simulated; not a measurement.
{"title": "the first reaction of F₂ near the Ge–Si dimer bond of (*Ge)₂(*SiF)GeF, on Si₀.₅Ge₀.₅(100)-(2×1), with one F on each dimer atom", "sort": "an etchant's first reaction at a bond", "process": "chemical etching, by neutral molecules or atoms in a vacuum, with no ions, light or solvent", "equation": "the surface + F₂(g) → F (on a further Ge56) + F (on the site's own Ge52), with none of the surface's bonds parted, though Si48–Ge56 is stretched to 2.9 Å", "notation": "A star marks an atom that is bound to the rest of the solid, a dot a dangling bond, and (g) one molecule or atom in the gas.", "surface": "Si₀.₅Ge₀.₅(100)-(2×1), with one F on each dimer atom. It was made from the H-ended face, with F in place of each H.", "molecules": ["F₂, fluorine"], "method": {"slab": "The slab was cut from the bulk crystal, with 7 atomic layers and an H-capped back. The lowest 2 layers and their H are held. For this record DFT relaxed all but the 32 held atoms of the slab's 80 (Ge₂₈Si₂₈H₁₆F₈), in a periodic cell of 11.07 by 11.07 Å at 90° (1.22 nm²) that is 25 Å high.", "dft": "Plane-wave PAW DFT, with a cutoff of 570 eV (around which the plane waves fade out), a 2×2 mesh of k-points shifted from Γ by 0.5 and 0.5 of a step, Gaussian smearing of 0.01 eV and a dipole correction. Each gas is one molecule in a box, at the same cutoff. Structures were converged on r²SCAN+rVV10's own forces, to 0.03 eV/Å unless a doubt says otherwise, by our optimiser, in which a learned potential only chooses the next point. Each energy is then a single point with a search for lower electronic states, magnetic ones included. The values in HSE06-D3(BJ), rev-vdW-DF2 and RPBE are such single points on r²SCAN+rVV10's structures, and not those methods' own minima or saddles. RPBE has no dispersion term, so can put a state that dispersion binds, as it does a large adsorbed molecule, far too high.", "search": "Paths were searched with the potential PET-MAD (PET-MAD-S 1.6, learned from r²SCAN without spin), with D3(BJ) added. From 3 choices of reacting atoms it relaxed 80 poses with the bonds half made, tried to climb from 16 of them to saddles, and drove the bonds from 10 other starts, and found 10 paths, repeats included. The choices were of these sorts: end on; side on. One of the lowest paths was then tried in DFT. A lower path, or another reaction altogether, may exist. Any barrier between the gas and the path's start wasn't searched for in DFT. Beside those counts, a second search from 40 new starts, with another learned potential, offered DFT no further path. Paths that begin after some other reaction were refused. DFT also relaxed an adsorbed form that an earlier search had met on this surface, for this step or another. That gave the adsorbed complex.", "zero_point_terms": "They are harmonic, from the vibrations of 12 atoms at and around the reacting bonds, with all the others held.", "warnings": "The optimiser's points go through the program's interface for dynamics, which can warn of a trajectory's energy whenever the search jumps to an unrelated structure. A real change of electronic state at a given structure shows against its single point, and is then listed as a doubt."}, "known_errors": ["Where 17 saddles from the same search were set against experiments, mostly for small molecules on silicon and metals, r²SCAN+rVV10's energy from the gas was off by 0.38 eV on average (70% of their mean size), and too low in 16. Against seven measured activation energies of eliminations from silanes, halodisilanes and germanes in the gas, r²SCAN+rVV10 with zero-point terms was off by 0.18 eV on average (8%), and missed our mark on the changes between like reactions (0.28 eV off, or about 100% of their mean size). On those molecules ωB97M-V (7%) and CCSD(T) (5%) met our marks. The highest step of one atom's removal didn't predict the measured activation energies of eight whole etches of Si and SiO₂, and missed our mark. Three of those, all by halogens or their atoms, had a stage for which no path to a stable product was found, and the other five were off by 0.8 eV on average (about 80%).", "In a random 44 steps with a whole barrier, a harder search from another seed moved that by a mean 0.04 eV (3%), and lowered no highest saddle by over 0.05 eV, but in two it found only a barrier 0.3 or 0.5 eV (5 or 48%) higher. Of eight with a partial or stray path, it lowered one by 1.05 eV (75% of those barriers' mean). Of 11 with no barrier, it gave a saddle in one. ", "Energies are electronic ones, extrapolated to no smearing, with no zero-point, thermal or entropy terms and no spin–orbit coupling. They hold for this slab and coverage, and the slab's size wasn't varied for this case.", "Only this bond was searched, so the etchant may react more easily at another. "], "doubts": ["The alloy is one random arrangement, with each layer half Ge and every dimer Si–Ge, whereas Ge gathers at a real face.", "Some of these results are doubtful; see the notes after them."], "reacting_bonds": {"mechanism_searched": "A search for the cleavage of just this bond found no path from the whole etchant and surface. So this one asked only for one F–F bond's parting beside it, and the equation tells what followed.", "how_the_search_began": "side on", "bonds_to_break": ["F81–F82"], "pairs_that_the_search_drew_together": ["Ge52–F81", "Si49–F82"], "bonds_free_to_break_or_stay": ["Ge52–Si49"]}, "outcome": "No barrier was found along this path. DFT followed it downhill to the reacted state. It starts 0.22 eV below the reactants apart, with the gas's nearest atom 2.4 Å from one of the surface's. That took a rough scan of the bonds' lengths out of a shallow minimum, which rose by no more than 0.01 eV. The gas can also stay whole, as the adsorbed complex, and the barrier from that is unknown.", "values": [{"quantity": "barrier from the path's start to its end", "definition": "No saddle was found, in r²SCAN+rVV10. The other methods didn't test that.", "eV": {"r²SCAN+rVV10": 0.0}}, {"quantity": "adsorption energy", "definition": "The energy of the adsorbed complex less that of the reactants apart. It's negative where the gas binds, before it reacts. Only places near the reacting sites were searched.", "eV": {"r²SCAN+rVV10": -0.29, "HSE06-D3(BJ)": -0.06, "rev-vdW-DF2": -0.2, "RPBE": 0.15}, "agreement": "The slab's 3 methods with dispersion agree on the sign, and span 0.23 eV, or 79% of r²SCAN+rVV10's value. RPBE, without dispersion, has the opposite sign to r²SCAN+rVV10.", "zero_point_term_to_add_eV": {"r²SCAN+rVV10": 0.02}}, {"quantity": "reaction energy", "definition": "The energy of the path's end less that of the reactants apart. It's negative where the step releases energy. The product is the minimum in which this path ends, and may not be the lowest.", "eV": {"r²SCAN+rVV10": -4.27, "HSE06-D3(BJ)": -3.52, "rev-vdW-DF2": -4.26, "RPBE": -3.65}, "agreement": "The slab's 3 methods with dispersion agree on the sign, and span 0.75 eV, or 18% of r²SCAN+rVV10's value. RPBE, without dispersion, has the same sign as r²SCAN+rVV10.", "zero_point_term_to_add_eV": {"r²SCAN+rVV10": 0.01}}], "notes": ["HSE06-D3(BJ)'s values are less sure, since the program warned of the path's end (dispersion reference change, excitonic instability)."], "states": {"about": "All of these are r²SCAN+rVV10's, unless a key names another method. An atom's number is its place in the cell, and a bonded neighbour is any atom within about 1.3 times the sum of the covalent radii, which at a saddle can be a mere contact. Energies count from the surface before the step, with any arriving gas far away. Bader's charges are left out where their basins were doubtful, and on a slab with covalent bonds between like atoms, where their signs can mislead. Löwdin's are on another scale, and are too positive by the electrons that their orbitals miss, as their mean shows. Atoms' moments are Hirshfeld's. A slab's gap and edges are those of the whole thin slab at its k-points, surface states and underside included, so they aren't the material's own. Those points omit Γ, so they can overstate even the slab's gap, and serve only to compare states. Where a molecule has no bound empty level, its LUMO is a state of its box. The dipole is the whole cell's, and is positive where its positive end is on top.", "in_order": [{"state": "the surface before the step", "is": "a minimum", "lengths_Å": {"Ge52–Si49": 2.47}, "bonded_neighbours_Å": {"Si49": "F73 1.59, Si42 2.36, Ge41 2.39, Ge52 2.47", "Ge52": "F76 1.74, Ge44 2.44, Ge45 2.45, Si49 2.47"}, "loewdin_charges_e": {"Si49": 0.76, "Ge52": 0.58, "mean of all atoms": 0.04}, "gap_eV": {"r²SCAN+rVV10": 1.4, "HSE06-D3(BJ)": 1.82}, "band_edges_from_the_vacuum_eV": {"r²SCAN+rVV10": {"highest_filled": -7.02, "lowest_empty": -5.61}, "HSE06-D3(BJ)": {"highest_filled": -7.36, "lowest_empty": -5.54}}, "dipole_e_Å": -1.38}, {"state": "the arriving gas", "is": "a molecule of F₂", "lengths_Å": {"F81–F82": 1.4}, "bonded_neighbours_Å": {"F81": "F82 1.40", "F82": "F81 1.40"}, "loewdin_charges_e": {"F81": 0.02, "F82": 0.02, "mean of all atoms": 0.02}, "homo_lumo_gap_eV": {"r²SCAN+rVV10": 4.73, "HSE06-D3(BJ)": 7.19}}, {"state": "the adsorbed complex", "is": "a minimum off the path, the lowest that was found with the gas whole, which may lie at another site", "energy_eV": -0.29, "lengths_Å": {"F81–F82": 1.42, "F81–F78": 2.38, "F82–F80": 2.39}, "bonded_neighbours_Å": {"F78": "Ge54 1.75", "F80": "Ge56 1.75", "F81": "F82 1.42", "F82": "F81 1.42"}, "loewdin_charges_e": {"F78": -0.45, "F80": -0.45, "F81": 0.0, "F82": 0.0, "mean of all atoms": 0.04}, "gap_eV": {"r²SCAN+rVV10": 1.0, "HSE06-D3(BJ)": 1.82}, "dipole_e_Å": -1.37}, {"state": "the path's start", "is": "a minimum", "energy_eV": -0.22, "lengths_Å": {"F81–F82": 1.41, "Ge52–F81": 3.04, "Si49–F82": 3.62, "Ge52–Si49": 2.48}}, {"state": "the path's end", "is": "a minimum", "energy_eV": -4.27, "lengths_Å": {"F81–F82": 3.15, "Ge52–F81": 1.73, "Si49–F82": 2.83, "Ge52–Si49": 2.45}, "bonded_neighbours_Å": {"Si49": "F73 1.59, Si42 2.39, Ge41 2.40, Ge52 2.45", "Ge52": "F81 1.73, F76 1.83, Si49 2.45, Ge45 2.52, Ge44 2.87", "F81": "Ge52 1.73", "F82": "Ge56 1.79"}, "loewdin_charges_e": {"Si49": 0.79, "Ge52": 0.92, "F81": -0.45, "F82": -0.48, "mean of all atoms": 0.04}, "moments_muB": {"cell": -1.0, "Si48": -0.37}, "gap_eV": {"r²SCAN+rVV10": 0.0, "HSE06-D3(BJ)": 0.0}, "dipole_e_Å": -1.6, "other_bonds_since_the_reactants": "Ge56–F82 formed"}]}, "structures": {"about": "Positions in Å of the reacting groups and the atoms that hold them, with the vacuum along +z. The minima and saddles are r²SCAN+rVV10's. The slab is periodic in its plane, so two bonded atoms may be printed a cell apart.", "the path's start": "Ge41 4.21 4.11 13.99; Si42 6.96 6.85 13.84; Ge44 6.84 1.40 13.98; Ge45 9.67 4.23 13.83; Si49 6.06 5.10 15.14; Ge52 7.81 3.34 15.11; Ge56 3.23 2.17 15.09; F73 5.72 5.55 16.63; F76 8.43 2.98 16.70; F81 6.20 2.77 17.63; F82 4.79 2.77 17.61", "the path's end": "Ge41 4.12 4.09 13.93; Si42 6.95 6.85 13.87; Ge44 6.91 1.46 13.99; Ge45 9.67 4.17 13.89; Si49 5.86 5.18 15.18; Ge52 7.80 3.71 15.52; Ge56 3.66 2.24 15.55; F73 5.36 5.82 16.54; F76 8.53 5.07 16.49; F81 7.96 2.51 16.76; F82 4.85 2.99 16.67"}, "notes_on_the_results": {"doubts": ["In the path's end the total moment doesn't fit the number of electrons, since levels are partly filled over the k-points. That is no true spin state of one reacting site.", "The single point of the path's end has a force of 0.37 eV/Å, where the run that made its structure had 0.02.", "The program warned of the electronic state or energy of the path's end (changed spin)."]}, "run_times": ["r²SCAN+rVV10 relaxation, with the learned potential PET-MAD choosing the steps, 5 runs (80 to 82 atoms): 42 to 153 s each on 16 vCPUs (AMD EPYC, Intel Xeon, Intel Xeon 6975P-C).", "r²SCAN+rVV10 single point, with a search for lower electronic states, 10 runs (80 to 82 atoms): 64 to 435 s each on 16 vCPUs (AMD EPYC, AMD EPYC 9755, Intel Xeon).", "search for the step's paths with the learned potential PET-MAD and D3(BJ), 2 runs (82 atoms): 794 to 3,915 s each on 16 vCPUs (AMD EPYC).", "starts for a second search with the learned potential PET-MAD and D3(BJ), 2 runs (82 atoms): 274 to 378 s each on 8 vCPUs (AMD EPYC).", "searches for saddles and their ends with a learned potential, and not DFT, 2 runs (82 atoms): 47 to 192 s each on one shared H100.", "r²SCAN+rVV10 relaxation of a molecule in the DFT code, with the learned potential PET-MAD choosing the steps (2 atoms): 16 s on 8 vCPUs (AMD EPYC).", "r²SCAN+rVV10 single point of a molecule in the DFT code, with a search for lower electronic states (2 atoms): 18 s on 8 vCPUs (AMD EPYC).", "r²SCAN+rVV10 search for saddles and their ends in the DFT code, with the learned potential PET-MAD choosing the steps, 3 runs (82 atoms): 1,274 to 2,106 s each on 16 vCPUs (AMD EPYC).", "search for the lowest product with the learned potential PET-MAD and D3(BJ) (82 atoms): 319 s on 16 vCPUs (AMD EPYC).", "rev-vdW-DF2 single point of a molecule in the DFT code, with a search for lower electronic states (2 atoms): 8 s on 8 vCPUs (AMD EPYC).", "RPBE single point of a molecule in the DFT code, with a search for lower electronic states (2 atoms): 5 s on 8 vCPUs (AMD EPYC).", "HSE06-D3(BJ) single point of a molecule in the DFT code, with a search for lower electronic states (2 atoms): 14 s on 8 vCPUs (AMD EPYC).", "ωB97M-V single point of a molecule in the DFT code, with a search for lower electronic states (2 atoms): 33 s on 8 vCPUs (AMD EPYC).", "rev-vdW-DF2 single point, with a search for lower electronic states, 3 runs (80 to 82 atoms): 61 to 199 s each on 16 vCPUs (AMD EPYC, AMD EPYC 9755).", "RPBE single point, with a search for lower electronic states, 3 runs (80 to 82 atoms): 67 to 124 s each on 16 vCPUs (AMD EPYC, Intel Xeon 6975P-C).", "HSE06-D3(BJ) single point, with a search for lower electronic states, 2 runs (80 to 82 atoms): 24 s each on one H200.", "ωB97M-V single point, with a search for lower electronic states (80 atoms): 57 s on one H200.", "ωB97M-V single point, with a search for lower electronic states (82 atoms): 58 s on one H100.", "r²SCAN+rVV10 force constants by finite differences in the DFT code, 4 runs (80 to 82 atoms): 1,170 to 4,473 s each on 16 vCPUs (AMD EPYC 9755, Intel Xeon 6975P-C).", "r²SCAN+rVV10 force constants by finite differences in the DFT code (2 atoms): 20 s on 8 vCPUs (AMD EPYC).", "HSE06-D3(BJ) single point, with a search for lower electronic states (82 atoms): 23 s on one H100.", "rev-vdW-DF2 single points on 2 structures in the DFT code, with a search for lower electronic states (82 atoms): 404 s on 16 vCPUs (AMD EPYC 9755).", "RPBE single points on 2 structures in the DFT code, with a search for lower electronic states (82 atoms): 441 s on 16 vCPUs (AMD EPYC 9755).", "HSE06-D3(BJ) single points on 2 structures in the DFT code, with a search for lower electronic states (82 atoms): 64 s on one H100.", "search for open lines to the bond with the learned potential PET-MAD and D3(BJ) (82 atoms): 402 s on 16 vCPUs (Intel Xeon).", "search for an intact product with the learned potential PET-MAD and D3(BJ) (82 atoms): 261 s on 16 vCPUs (Intel Xeon)."]}